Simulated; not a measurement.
{"formula": "Hf2Ni21B6", "space_group": "Fm-3m", "property": "electric field gradients and quadrupole couplings", "method": {"name": "r²SCAN", "program": "our DFT code", "known_error": "In our tests on 74 crystals, 83 quadrupole couplings of various elements lay typically 10% from the measured ones, and within 25% four times in five, though small ones can be far off."}, "notes": ["The gradients are for atoms at rest. Vzz is the tensor's principal value of largest size. A coupling is the size of eQVzz/h, for the isotope's tabulated quadrupole moment Q (Stone, IAEA, INDC(NDS)-0833, 2021). A site's number counts its element's sites in the structure's order.", "Spin–orbit coupling is left out, which can move the gradients at and beside Hf. In our tests it moved some heavy elements' by next to nothing, and Bi's in Bi₂Se₃ by over half."], "caution": "Some of these results are doubtful; see the notes after them.", "structure": {"cell": {"a": 10.479}, "sites": [["Hf", "8c", 0.25, 0.25, 0.25], ["Ni", "4a", 0, 0, 0], ["Ni", "32f", 0.3858, 0.3858, 0.3858], ["Ni", "48h", 0, 0.1696, 0.1696], ["B", "24e", 0.2689, 0, 0]], "relaxed_in": "r²SCAN", "starting_structure": "a calculated one from the Materials Project"}, "values": {"sites": {"Hf": {"Vzz_1e21_V_per_m2": 0.0}, "Ni1": {"Vzz_1e21_V_per_m2": 0.0}, "Ni2": {"Vzz_1e21_V_per_m2": 3.8, "asymmetry": 0.0, "isotope": "61Ni", "quadrupole_coupling_size_MHz": 14.9, "highest_NQR_line_MHz": 7.44}, "Ni3": {"Vzz_1e21_V_per_m2": -1.57, "asymmetry": 0.97, "isotope": "61Ni", "quadrupole_coupling_size_MHz": 6.16, "highest_NQR_line_MHz": 3.53}, "B": {"Vzz_1e21_V_per_m2": 0.24, "asymmetry": 0.0, "Vzz_axis": "along ⟨100⟩", "isotope": "11B", "quadrupole_coupling_size_MHz": 0.239, "highest_NQR_line_MHz": 0.12}}}, "ground_state": {"method": "r²SCAN", "program": "our DFT code", "energy_above_hull_meV_per_atom": 0, "magnetic_order": "none"}, "notes_on_the_results": {"notes": ["Among the atoms of B, Vzz lies along 3 different directions.", "By Löwdin's projections, B's p orbital along the axis of Vzz holds 0.96 electrons, and the two across it 0.99 each on average. These counts move charge from anions to cations, so they compare only between sites with like neighbours, and to about 0.03 electron. In our tests an imbalance of under 0.2 electron followed the gradient poorly.", "The gradient at Ni2 and Ni3 is less sure than the known error says. In our repeats of gradients over 0.3 × 10²¹ V/m² that passed our other checks, our DFT code's and VASP's sizes differed by over a quarter at 17 of 48 sites of Ni and 12 of 44 of Ir, against 4% of all others.", "At Ni2 and Ni3, a coarser mesh of k-points may change the gradient by up to a quarter, or by 0.04 × 10²¹ V/m² where it is small.", "Where the asymmetry is near 1, Vzz's sign and axis say little."]}, "run_times": {"this_property": ["Our DFT code, r²SCAN single point with electric field gradients (29 atoms, 7×7×7 k-mesh): 18 s on 16 vCPUs (AMD EPYC).", "Our DFT code, r²SCAN single point with electric field gradients (29 atoms, 6×6×6 k-mesh): 31 s on 4 vCPUs (AMD EPYC).", "Our DFT code, r²SCAN single point (29 atoms, 7×7×7 k-mesh): 25 s on 16 vCPUs (AMD EPYC).", "Together these used 14 vCPU-minutes."]}}